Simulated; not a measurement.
{"formula": "Hf2ZrMn", "space_group": "Cmcm", "property": "Bader charges", "method": {"name": "r²SCAN, with Bader's analysis of the density", "program": "our DFT code", "known_error": "In our tests on over 100 crystals, our DFT code's and VASP's mean charges of an element differed by 0.01 e in the median, and by about 0.3 e at most, in perchlorates, where our DFT code's match a calculation with all the electrons."}, "notes": ["A Bader charge is not an oxidation state: in a salt it's usually smaller, and in an alloy it also counts how the atoms share the space.", "Our own script averages the atoms' charges, and gives any maximum of the density on a bond between two like atoms of a non-metal or metalloid to those atoms.", "Electrons between the atoms, as in an electride, count as an atom's unless the density has a maximum there.", "The values leave out spin–orbit coupling.", "The remaining notes are on the crystal's structure and ground state.", "r²SCAN can give a metal moments that are too large, or that the real one lacks, and can choose the wrong order."], "caution": "The crystal's structure or ground state is in some doubt; see the notes after the results.", "values": {"mean_charges_e": {"Hf": 0.35, "Zr": 0.69, "Mn": -1.38}, "mean_basin_volumes_Å3": {"Hf": 20.9, "Zr": 19.0, "Mn": 21.7}}, "structure": {"cell": {"a": 3.197, "b": 11.41, "c": 9.04}, "sites": [["Hf", "8f", 0, 0.1331, 0.0399], ["Zr", "4c", 0, 0.455, 0.25], ["Mn", "4c", 0, 0.743, 0.25]], "relaxed_in": "r²SCAN", "starting_structure": "a calculated one from the Alexandria database"}, "ground_state": {"method": "r²SCAN", "program": "our DFT code", "energy_above_hull_meV_per_atom": 95, "magnetic_order": "antiferromagnetic"}, "notes_on_the_results": {"notes": ["The remaining notes are on the crystal's structure and ground state.", "Against the structure on which the magnetic orders were first compared, the lowest one's relaxation strains the crystal by up to 1.9%."]}, "run_times": {"this_property": ["Our DFT code, r²SCAN single point with Bader charges (8 atoms, 640 k-points, spin-polarised): 72 s on 16 vCPUs (AMD EPYC)."]}}